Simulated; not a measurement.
{"formula": "Na3Cr2SbS6", "space_group": "C2/m", "property": "relaxed structure and formation energy", "method": {"name": "r²SCAN", "program": "dft", "known_error": "On compounds other than oxides and halides in our tests, it missed measured formation enthalpies by 0.06 eV per atom and volumes by 1.6% on average. Its competing phases and elements may have used any of our builds. Put on one zero, their energies agreed within 0.13 meV per atom in nine of ten, but about one magnetic run in fifty ended in another state."}, "notes": ["A learned potential took the relaxation's first steps, and DFT finished it. No distortion of lower symmetry was looked for, except any that an order of spins or orbitals brings, so the crystal may be unstable against one.", "The values with spin–orbit coupling rest on a further run, with no atom moved and the spins started along c. All the others leave it out.", "The hull is built from a list of measured and predicted phases of these elements, in the same method. Most of those were relaxed by a learned potential and then loosely by DFT, which in a few left the potential's cell as it was.", "In our tests the cohesive energies of 22 transition metals missed by 0.4 eV per atom on average, and a compound carries its elements' errors in proportion.", "A label such as Na1 counts that element's sites, in the structure's order.", "Our list of phases has no other structure of this formula, so none was compared.", "r²SCAN can choose the wrong magnetic order, or give one to a crystal that really has none."], "caution": "Some of these results are doubtful; see the notes after them.", "values": {"formation_energy_eV_per_atom": -1.059, "energy_above_hull_meV_per_atom": 57, "cohesive_energy_eV_per_atom": 3.6, "band_gap_eV": 0.66, "gap_is_direct": false, "least_direct_gap_eV": 0.72, "density_g_per_cm3": 3.46, "volume_Å3_per_atom": 19.5, "magnetic_order": "ferromagnetic", "kind_of_order_is_decided_in_this_method": false, "net_moment_μB_per_formula_unit": 6.0, "formation_energy_with_spin_orbit_eV_per_atom": -1.055, "band_gap_with_spin_orbit_eV": 0.65, "dimensions_of_bonding": 3, "is_polar": false, "nearest_neighbours_Å": {"Cr–S": 2.46, "Sb–S": 2.7, "Na–S": 2.74}, "neighbours": {"Na1": "6 S (2 at 2.74 and 4 at 2.94 Å) [NaS₆ octahedron, angles 78 to 102°]", "Na2": "6 S (2 at 2.77, 2 at 2.89 and 2 at 2.95 Å) [NaS₆ octahedron, angles 77 to 104°]", "Cr": "6 S (2 at 2.46, 2 at 2.47 and 2 at 2.48 Å) [CrS₆ octahedron, angles 82 to 94°]", "Sb": "6 S at 2.70 Å [SbS₆ octahedron, angles 83 to 97°]", "S1": "2 Cr at 2.48 Å, 1 Sb at 2.70 Å and 3 Na (1 at 2.74 and 2 at 2.89 Å)", "S2": "2 Cr at 2.46 and 2.47 Å, 1 Sb at 2.70 Å and 3 Na (1 at 2.77, 1 at 2.94 and 1 at 2.95 Å)"}, "shortest_distances_of_other_pairs_Å": {"Na–Na": 3.56, "Cr–Cr": 3.7, "Cr–Sb": 3.7, "Na–Sb": 3.88, "Na–Cr": 3.9}, "lowest_mixture_of_other_formulas": [{"formula": "NaCrS2", "space_group": "R-3m", "share_of_atoms": 0.667, "formation_energy_eV_per_atom": -1.269, "structure_is_from": "the Materials Project"}, {"formula": "NaSbS2", "space_group": "C2/c", "share_of_atoms": 0.333, "formation_energy_eV_per_atom": -0.808, "structure_is_from": "the Materials Project"}], "energy_above_that_mixture_meV_per_atom": 57}, "structure": {"cell": {"a": 6.42, "b": 11.133, "c": 6.898, "beta": 108.35}, "sites": [["Na", "2a", 0, 0, 0], ["Na", "4g", 0, 0.34, 0], ["Cr", "4h", 0, 0.1673, 0.5], ["Sb", "2d", 0, 0.5, 0.5], ["S", "4i", 0.2087, 0, 0.7094], ["S", "8j", 0.2485, 0.1811, 0.2908]], "relaxed_in": "r²SCAN", "before_relaxation": {"source": "a calculated one from the Alexandria database", "space_group": "C2/m", "cell": {"a": 6.438, "b": 11.167, "c": 6.95, "beta": 108.29}, "sites": [["Na", "2a", 0, 0, 0], ["Na", "4g", 0, 0.3399, 0], ["Cr", "4h", 0, 0.1674, 0.5], ["Sb", "2d", 0, 0.5, 0.5], ["S", "4i", 0.2067, 0, 0.7069], ["S", "8j", 0.2488, 0.1816, 0.2936]]}}, "notes_on_the_results": {"notes": ["Through its 6 S, each Na shares edges with 6 Na, 4 Cr and 2 Sb, and corners with 4 Cr and 2 Sb. Through its 6 S, Cr shares edges with 6 Na, 3 Cr and 3 Sb, and corners with 6 Na. Through its 6 S, Sb shares edges with 6 Na and 6 Cr, and corners with 6 Na.", "The formation energy is relative to bcc Na, antiferromagnetic bcc Cr, rhombohedral Sb and orthorhombic S₈.", "The magnetic order is undecided, since the lowest states are too close to rank with confidence.", "The gap depends on the order: in r²SCAN and on the same k-points, another state, with opposed spins and no net moment, has a gap that is 0.24 eV wider.", "The band gap is indirect, from the zone-boundary point k = (0, 0, 0.5) to a point near k = (0.23, 1, 0.32). Both edges of the gap belong to the majority spin. The least direct gap within one spin lies at the zone-boundary point k = (0, 0, 0.5). Here k is in the reciprocal axes of the conventional cell.", "Without a U, the gap in r²SCAN of a compound with moments on an open d shell can be several times too narrow."]}, "run_times": {"relaxation_and_ground_state": ["The learned potential PET-OMat, first guess at the structure, which DFT may not use (12 atoms): 10 s on 4 vCPUs (AMD EPYC).", "r²SCAN single point, 5 runs (12 atoms): from 13 s (36 k-points, spin-polarised) to 34 s (96 k-points, spin-polarised, light settings) on 4 vCPUs (Intel Xeon), summing to 1.7 min.", "r²SCAN single point, 19 runs (spin-polarised): from 5 s (24 atoms, 48 k-points, light settings) to 77 s (48 atoms, 48 k-points, light settings) on 16 vCPUs, summing to 5.3 min.", "r²SCAN relaxation (12 atoms, 100 k-points, spin-polarised, 6 steps): 17 s on 16 vCPUs (Intel Xeon).", "r²SCAN single point with band energies, 4 runs (12 atoms, spin-polarised): from 7 s (60 k-points, bands at 17 k-points) to 47 s (192 k-points, bands at 198 k-points) on 16 vCPUs (Intel Xeon), summing to 94 s.", "r²SCAN+SOC single point with band energies (12 atoms, 60 k-points, bands at 17 k-points): 30 s on 16 vCPUs (Intel Xeon).", "Together these used 2.2 vCPU-hours."]}}